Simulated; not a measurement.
{"formula": "Bi2ScRhO6", "space_group": "P2_1/c", "property": "elastic stiffness", "method": {"name": "r²SCAN, from the stresses under strains of about 1% with the atoms relaxed, at 0 K", "program": "dft", "known_error": "In our tests of r²SCAN on semiconductors and insulators without moments, the bulk modulus was typically 6% from the measured one (167 crystals), and the shear modulus 4%, mostly too high (57)."}, "notes": ["The constants are the independent ones, in Voigt's notation, with x along a and y in the plane of a and b.", "The first three moduli are a polycrystal's, as Hill's means of Reuss's and Voigt's bounds, and they give the sound speeds and the Debye temperature. The hydrostatic bulk modulus is a single crystal's, in the limit of zero pressure. The minimum conductivity is Cahill's estimate of what vibrations alone would carry in the same solid fully disordered, at high temperature, and isn't the crystal's.", "An elastically stable crystal can still have unstable vibrations.", "The values leave out spin–orbit coupling.", "The remaining notes are on the crystal's structure and ground state.", "In our tests on compounds of Rh, Ir, Pd, Pt or Au with oxygen or a halogen, the gap in r²SCAN was typically 30 to 50% narrower than HSE06's, which may itself be too wide.", "With spin–orbit coupling a gap in r²SCAN is usually too narrow, so it needn't be nearer the real one than the gap without."], "values": {"bulk_modulus_GPa": 178, "shear_modulus_GPa": 71.0, "young_modulus_GPa": 188, "poisson_ratio": 0.32, "elastically_stable": true, "elastic_constants_GPa": {"C11": 253, "C12": 156, "C13": 115, "C22": 264, "C23": 124, "C33": 294, "C44": 77.3, "C55": 61.8, "C66": 86.2, "C15": -6.4, "C25": -5.1, "C35": 10.2, "C46": 0.3}, "density_g_per_cm3": 8.74, "hydrostatic_bulk_modulus_GPa": 178, "bulk_modulus_bounds_GPa": [178, 178], "shear_modulus_bounds_GPa": [69.2, 72.7], "universal_anisotropy_index": 0.25, "bulk_over_shear_modulus": 2.51, "young_moduli_along_x_y_z_GPa": [153, 155, 222], "linear_compressibilities_along_x_y_z_per_TPa": [2.05, 1.69, 1.88], "longitudinal_sound_speed_km_per_s": 5.58, "transverse_sound_speed_km_per_s": 2.85, "mean_sound_speed_km_per_s": 3.19, "debye_temperature_K": 409, "minimum_lattice_thermal_conductivity_W_per_m_K": 1.2}, "structure": {"cell": {"a": 5.473, "b": 5.806, "c": 9.546, "beta": 124.01}, "sites": [["Bi", "4e", 0.2578, 0.0514, 0.7464], ["Sc", "2a", 0, 0, 0], ["Rh", "2d", 0.5, 0, 0.5], ["O", "4e", 0.1436, 0.0325, 0.2549], ["O", "4e", 0.2288, 0.6881, 0.0447], ["O", "4e", 0.3661, 0.1963, 0.0508]], "relaxed_in": "r²SCAN", "starting_structure": "a calculated one from the Alexandria database"}, "ground_state": {"method": "r²SCAN", "program": "dft", "energy_above_hull_meV_per_atom": 35, "magnetic_order": "none"}, "run_times": {"this_property": ["r²SCAN relaxation in a fixed cell for the elastic constants, 9 runs (20 atoms, 72 k-points): from 6 s (1 step) to 37 s (6 steps) on 16 vCPUs, summing to 2.9 min."]}}